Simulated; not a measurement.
{"title": "HF breaking the Si–O back bond of (*O)₂SiF₂, with H₂O as the proton's relay, on α-cristobalite SiO₂(101) with 4.9 single silanols per nm² (after 1 HF)", "sort": "cleavage of a back bond", "process": "chemical etching, by neutral molecules or atoms in a vacuum, with no ions, light or solvent", "equation": "(*O)₂SiF₂ + HF(g) + H₂O(g) → (*O)SiF₃ + *OH + H₂O(g)", "notation": "A star marks an atom that is bound to the rest of the solid, a dot a dangling bond, and (g) one molecule or atom in the gas.", "surface": "α-cristobalite SiO₂(101) with 4.9 single silanols per nm². On the reacting Si atom, F took the place of OH. The surface had already been through (*O)₃SiF + HF(g) → (*O)₂SiF₂ + *OH. Each earlier step gave the lowest such product that a search found, whatever its barrier.", "molecules": ["HF, hydrogen fluoride", "H₂O, water"], "series": [{"series": "A molecule breaks one of a surface atom's bonds (the proton's relay: H₂O; the surface: α-cristobalite SiO₂(101) with 4.9 single silanols per nm²; the site: 1; the bond: to *O (a back bond); the atom's end groups: F₂; the atom's bonds to the solid: 2; the earlier steps: 1 × HF)", "what_changes": "the etchant", "here": "HF"}, {"series": "A molecule breaks one of a surface atom's bonds (the etchant: HF; the surface: α-cristobalite SiO₂(101) with 4.9 single silanols per nm²; the site: 1; the bond: to *O (a back bond); the atom's end groups: F₂; the atom's bonds to the solid: 2; the earlier steps: 1 × HF)", "what_changes": "the proton's relay", "here": "H₂O"}, {"series": "A molecule breaks one of a surface atom's bonds (the etchant: HF; the proton's relay: H₂O; the surface: α-cristobalite SiO₂(101) with 4.9 single silanols per nm²; the site: 1; the bond: to *O (a back bond); the atom's end groups: F₂; the atom's bonds to the solid: 2; the earlier steps: 1 × HF)", "what_changes": "the reacting element", "here": "Si"}, {"series": "A molecule breaks one of a surface atom's bonds (the etchant: HF; the proton's relay: H₂O; the atom's end groups: F₂; the atom's bonds to the solid: 2; the earlier steps: 1 × HF; the kind of bond: one to the solid)", "what_changes": "the surface and its site, and where an atom has unlike bonds the one that breaks", "here": "α-cristobalite SiO₂(101) with 4.9 single silanols per nm²; site 1; (*O)₂SiF₂; bond to *O (a back bond)"}, {"series": "A molecule breaks one of a surface atom's bonds (the etchant: HF; the proton's relay: H₂O; the surface: α-cristobalite SiO₂(101) with 4.9 single silanols per nm²; the site: 1; the atom's end groups at first: F; the kind of bond: one to the solid; the earlier steps' gas: HF)", "what_changes": "the number of earlier steps on that atom", "here": "1, (*O)₂SiF₂, bond to *O (a back bond)"}, {"series": "A molecule breaks one of a surface atom's bonds (the etchant: HX; the proton's relay: H₂O; the surface: α-cristobalite SiO₂(101) with 4.9 single silanols per nm²; the site: 1; the bond: to *O (a back bond); the atom's end groups: X₂; the atom's bonds to the solid: 2; the earlier steps: 1 × HX)", "what_changes": "the halogen X", "here": "F"}], "method": {"slab": "The slab was cut from the bulk crystal, with two sheets of tetrahedra. Its lowest layers are held at the bulk's places, and their cut bonds are capped with H. Its top was annealed with the learned potential PET-MAD-S 1.6, and r²SCAN+rVV10 then chose among several forms. For this record DFT relaxed all but the 40 held atoms of the slab's 113 (Si₃₂H₁₆O₆₃F₂), in a periodic cell of 12.86 by 12.86 Å at 99° (1.63 nm²) that is 22.5 Å high.", "dft": "Plane-wave PAW DFT, with a cutoff of 570 eV (around which the plane waves fade out), the Γ point alone, Gaussian smearing of 0.01 eV and a dipole correction. Each gas is one molecule in a box, at the same cutoff. Structures were converged on r²SCAN+rVV10's own forces, to 0.03 eV/Å unless a doubt says otherwise, by our optimiser, in which a learned potential only chooses the next point. Each energy is then a single point with a search for lower electronic states, magnetic ones included. The values in HSE06-D3(BJ), rev-vdW-DF2, RPBE and ωB97M-V are such single points on r²SCAN+rVV10's structures, and not those methods' own minima or saddles. RPBE has no dispersion term, so can put a state that dispersion binds, as it does a large adsorbed molecule, far too high.", "search": "Paths were searched with the potential PET-MAD (PET-MAD-S 1.6, learned from r²SCAN without spin), with D3(BJ) added. From 2 choices of reacting atoms it relaxed 179 poses with the bonds half made, tried to climb from 33 of them to saddles, and drove the bonds from 16 other starts, and found 28 paths, repeats included. 9 of the lowest paths were then tried in DFT. The record gives one that runs downhill from the gas if there is one, and otherwise the lowest, preferring those without side reactions. Each saddle has a negative curvature in DFT, and was followed down on both sides. A lower path, or another reaction altogether, may exist. Any barrier between the gas and the path's start wasn't searched for in DFT. Beside those counts, a second search from 32 new starts, with another learned potential, offered DFT two further paths. The lowest product was also sought by a second search, from new starts. Adsorbed forms were then sought again, by 238 relaxations on PET-MAD, this time also keeping those in which a proton passes to a base. DFT relaxed none of the new forms.", "clusters": "A value “on a cluster” is the slab's in ωB97M-V, plus the named method's less ωB97M-V's on H11F3O4Si3, which is cut from each structure around the reacting atoms, with H on its 7 cut bonds. A gas is its own cluster. Those runs are the DFT code's, all-electron and scalar-relativistic, with the functionals in x2c-TZVPPall with added diffuse functions, and with no counterpoise correction. CCSD(T) is on restricted Hartree–Fock orbitals, with a frozen core and frozen natural orbitals, in x2c-TZVPPall, and MP2 adds the step to x2c-QZVPPall with diffuse functions, without extrapolating. Whatever the cluster leaves out, such as most of a molecule's binding by dispersion, stays the hybrid's. As a test of the cut, the change from r²SCAN+rVV10 to ωB97M-V in the barrier differs by 0.06 eV between cluster and slab, or 7% of that value. The lowest product has a cluster of its own, around its reacting atoms and any other changed bonds, which is cut from the surface before the step too. No test of that cut is given.", "zero_point_terms": "They are harmonic, from the vibrations of 11 atoms at and around the reacting bonds, with all the others held.", "warnings": "The optimiser's points go through the program's interface for dynamics, which can warn of a trajectory's energy whenever the search jumps to an unrelated structure. A real change of electronic state at a given structure shows against its single point, and is then listed as a doubt."}, "known_errors": ["Where 17 saddles from the same search were set against experiments, mostly for small molecules on silicon and metals, r²SCAN+rVV10's energy from the gas was off by 0.38 eV on average (70% of their mean size), and too low in 16. Against seven measured activation energies of eliminations from silanes, halodisilanes and germanes in the gas, r²SCAN+rVV10 with zero-point terms was off by 0.18 eV on average (8%), and missed our mark on the changes between like reactions (0.28 eV off, or about 100% of their mean size). On those molecules ωB97M-V (7%) and CCSD(T) (5%) met our marks. The highest step of one atom's removal didn't predict the measured activation energies of eight whole etches of Si and SiO₂, and missed our mark. Three of those, all by halogens or their atoms, had a stage for which no path to a stable product was found, and the other five were off by 0.8 eV on average (about 80%).", "In a random 44 steps with a whole barrier, a harder search from another seed moved that by a mean 0.04 eV (3%), and lowered no highest saddle by over 0.05 eV, but in two it found only a barrier 0.3 or 0.5 eV (5 or 48%) higher. Of eight with a partial or stray path, it lowered one by 1.05 eV (75% of those barriers' mean). Of 11 with no barrier, it gave a saddle in one. ", "Energies are electronic ones, extrapolated to no smearing, with no zero-point, thermal or entropy terms and no spin–orbit coupling. They hold for this slab and coverage, and the slab's size wasn't varied for this case.", "A lower adsorbed form may still lie nearby. ", "A surface that earlier steps prepared may not be in its lowest form. "], "doubts": ["Some of these results are doubtful; see the notes after them."], "reacting_bonds": {"mechanism_searched": "The reacting Si atom gains F, and the O atom from which it parts gains H. The proton goes by way of H₂O, which takes it and gives up one of its own.", "site_and_mechanism": "by a relay", "bonds_to_form": ["Si81–F114", "O116–H115", "O85–H117"], "bonds_to_break": ["F114–H115", "O116–H117", "Si81–O85"]}, "outcome": "Two saddles were found on the path. The step's largest rise is from the adsorbed complex to the products apart.", "values": [{"quantity": "barrier", "definition": "The energy of saddle 2 less that of the adsorbed complex. It's the path's largest rise from a minimum to a later saddle. The path itself starts 0.34 eV above the latter, and no barrier between those two was calculated. Each method takes its own largest such value, among the sound states that it calculated, so in CCSD(T) on a cluster, HSE06-D3(BJ), RPBE and ωB97M-V it's from the adsorbed complex to saddle 1.", "eV": {"r²SCAN+rVV10": 0.79, "CCSD(T) on a cluster": 0.96, "HSE06-D3(BJ)": 0.92, "rev-vdW-DF2": 0.9, "RPBE": 1.27, "ωB97M-V": 0.81}, "agreement": "The slab's 4 methods with dispersion span 0.13 eV, or 16% of r²SCAN+rVV10's value.", "zero_point_term_to_add_eV": {"r²SCAN+rVV10": 0.02}}, {"quantity": "saddle's energy from the gas", "definition": "The energy of saddle 2 less that of the reactants apart. It's negative where the saddle lies below the gas's level. Each method takes its own largest such value, among the sound states that it calculated, so in CCSD(T) on a cluster, HSE06-D3(BJ), RPBE and ωB97M-V it's from the reactants apart to saddle 1.", "eV": {"r²SCAN+rVV10": -0.53, "CCSD(T) on a cluster": -0.13, "HSE06-D3(BJ)": -0.31, "rev-vdW-DF2": -0.33, "RPBE": 0.57, "ωB97M-V": -0.33}, "agreement": "The slab's 4 methods with dispersion agree on the sign, and span 0.22 eV, or 42% of r²SCAN+rVV10's value. RPBE, without dispersion, has the opposite sign to r²SCAN+rVV10.", "zero_point_term_to_add_eV": {"r²SCAN+rVV10": 0.2}}, {"quantity": "reverse barrier", "definition": "The energy of saddle 2 less that of the path's end. It's the largest such rise on the way back from the path's end. Each method takes its own largest such value, among the sound states that it calculated, so in CCSD(T) on a cluster, HSE06-D3(BJ), RPBE and ωB97M-V it's from the path's end to saddle 1.", "eV": {"r²SCAN+rVV10": 0.54, "CCSD(T) on a cluster": 0.76, "HSE06-D3(BJ)": 0.58, "rev-vdW-DF2": 0.57, "RPBE": 0.92, "ωB97M-V": 0.6}, "agreement": "The slab's 4 methods with dispersion span 0.06 eV, or 11% of r²SCAN+rVV10's value.", "zero_point_term_to_add_eV": {"r²SCAN+rVV10": 0.0}}, {"quantity": "largest rise", "definition": "Each method's own largest rise from one state to a later one, between the reactants and the products, among the states that it calculated. In r²SCAN+rVV10 it's from the adsorbed complex to the products apart.", "eV": {"r²SCAN+rVV10": 0.9, "CCSD(T) on a cluster": 0.96, "HSE06-D3(BJ)": 0.96, "rev-vdW-DF2": 0.93, "RPBE": 1.27, "ωB97M-V": 0.81}, "agreement": "The slab's 4 methods with dispersion span 0.15 eV, or 17% of r²SCAN+rVV10's value.", "zero_point_term_to_add_eV": {"r²SCAN+rVV10": -0.08}}, {"quantity": "adsorption energy", "definition": "The energy of the adsorbed complex less that of the reactants apart. It's negative where the gas binds, before it reacts. Only places near the reacting sites were searched.", "eV": {"r²SCAN+rVV10": -1.32, "CCSD(T) on a cluster": -1.09, "HSE06-D3(BJ)": -1.23, "rev-vdW-DF2": -1.24, "RPBE": -0.7, "ωB97M-V": -1.14}, "agreement": "The slab's 4 methods with dispersion agree on the sign, and span 0.18 eV, or 14% of r²SCAN+rVV10's value. RPBE, without dispersion, has the same sign as r²SCAN+rVV10.", "zero_point_term_to_add_eV": {"r²SCAN+rVV10": 0.18}}, {"quantity": "reaction energy", "definition": "The energy of the products apart less that of the reactants apart. It's negative where the step releases energy. The surface after was relaxed from this path's end, and may not be in its lowest form.", "eV": {"r²SCAN+rVV10": -0.43, "CCSD(T) on a cluster": -0.3, "HSE06-D3(BJ)": -0.27, "rev-vdW-DF2": -0.3, "RPBE": -0.03, "ωB97M-V": -0.33}, "agreement": "The slab's 4 methods with dispersion agree on the sign, and span 0.16 eV, or 37% of r²SCAN+rVV10's value.", "zero_point_term_to_add_eV": {"r²SCAN+rVV10": 0.1}}, {"quantity": "reaction energy to the lowest product found", "definition": "The same equation's energy, to the lowest product of a separate search over sites and conformers, which a learned potential proposed and DFT relaxed. No path to that product was calculated. This case's series take this value. Its route or site: by a relay. In it O78 is bonded to H117 and Si54; Si81 is bonded to F114, F111, F112 and O85; F114 is bonded to Si81; H117 is bonded to O78.", "eV": {"r²SCAN+rVV10": -0.5, "CCSD(T) on a cluster": -0.43, "HSE06-D3(BJ)": -0.39, "rev-vdW-DF2": -0.44, "RPBE": -0.29, "ωB97M-V": -0.43}, "agreement": "The slab's 4 methods with dispersion agree on the sign, and span 0.11 eV, or 22% of r²SCAN+rVV10's value. RPBE, without dispersion, has the same sign as r²SCAN+rVV10."}, {"quantity": "reaction energy before anything leaves", "definition": "The energy of the path's end less that of the reactants apart.", "eV": {"r²SCAN+rVV10": -1.08, "CCSD(T) on a cluster": -0.89, "HSE06-D3(BJ)": -0.89, "rev-vdW-DF2": -0.9, "RPBE": -0.35, "ωB97M-V": -0.93}, "agreement": "The slab's 4 methods with dispersion agree on the sign, and span 0.19 eV, or 18% of r²SCAN+rVV10's value. RPBE, without dispersion, has the same sign as r²SCAN+rVV10.", "zero_point_term_to_add_eV": {"r²SCAN+rVV10": 0.21}}, {"quantity": "desorption energy of what leaves", "definition": "The energy of the products apart less that of the path's end. It includes the surface's relaxation afterwards, and no barrier to it was searched for.", "eV": {"r²SCAN+rVV10": 0.65, "CCSD(T) on a cluster": 0.59, "HSE06-D3(BJ)": 0.62, "rev-vdW-DF2": 0.6, "RPBE": 0.32, "ωB97M-V": 0.6}, "agreement": "The slab's 4 methods with dispersion agree on the sign, and span 0.05 eV, or 8% of r²SCAN+rVV10's value. RPBE, without dispersion, has the same sign as r²SCAN+rVV10.", "zero_point_term_to_add_eV": {"r²SCAN+rVV10": -0.1}}], "rate_constants": {"about": "log₁₀ of rates in s⁻¹ over one saddle at one site, by harmonic transition-state theory. Each takes its method's energies, and r²SCAN+rVV10's quantum vibrations of the atoms that the zero-point terms cover, with those under 50 cm⁻¹ raised to that. The spread is that of the methods with dispersion. It isn't the whole error, since tunnelling, other paths, anharmonic motion and the other atoms' entropy are left out. None is given where a barrier is too low for the theory, or from a molecule that the method binds by under 3kT. They haven't been checked against measurements, and aren't rates of growth or etching.", "tables": [{"of": "From the adsorbed complex over saddle 2. The molecule can desorb instead, so this doesn't rank gases by how readily they react. The products lie above this saddle, so the whole step can be far slower. In CCSD(T) on a cluster, HSE06-D3(BJ), RPBE and ωB97M-V another of the path's rises is larger, so there the step can be slower than this.", "rates": [{"celsius": 25, "log10_per_second": {"r²SCAN+rVV10": -1.3, "CCSD(T) on a cluster": -0.6, "HSE06-D3(BJ)": -2.9, "rev-vdW-DF2": -3.2, "RPBE": -4.1, "ωB97M-V": -0.5}, "spread_in_decades": 2.7}, {"celsius": 250, "log10_per_second": {"r²SCAN+rVV10": 4.7, "CCSD(T) on a cluster": 5.1, "HSE06-D3(BJ)": 3.8, "rev-vdW-DF2": 3.6, "RPBE": 3.1, "ωB97M-V": 5.2}, "spread_in_decades": 1.6}, {"celsius": 600, "log10_per_second": {"r²SCAN+rVV10": 8.0, "CCSD(T) on a cluster": 8.2, "HSE06-D3(BJ)": 7.4, "rev-vdW-DF2": 7.3, "RPBE": 7.0, "ωB97M-V": 8.2}, "spread_in_decades": 0.9}]}, {"of": "Backwards from the path's end over saddle 2. The molecule can desorb instead, so this doesn't rank gases by how readily they react. In CCSD(T) on a cluster, HSE06-D3(BJ), RPBE and ωB97M-V another of the path's rises is larger, so there the step can be slower than this.", "rates": [{"celsius": 25, "log10_per_second": {"r²SCAN+rVV10": 3.2, "CCSD(T) on a cluster": 3.2, "HSE06-D3(BJ)": 3.3, "rev-vdW-DF2": 2.8, "RPBE": 2.2, "ωB97M-V": 3.5}, "spread_in_decades": 0.7}, {"celsius": 250, "log10_per_second": {"r²SCAN+rVV10": 7.2, "CCSD(T) on a cluster": 7.2, "HSE06-D3(BJ)": 7.2, "rev-vdW-DF2": 7.0, "RPBE": 6.6, "ωB97M-V": 7.3}, "spread_in_decades": 0.3}, {"celsius": 600, "log10_per_second": {"r²SCAN+rVV10": 9.3, "CCSD(T) on a cluster": 9.3, "HSE06-D3(BJ)": 9.3, "rev-vdW-DF2": 9.2, "RPBE": null, "ωB97M-V": 9.4}, "spread_in_decades": 0.2}]}]}, "notes": ["Where two minima follow each other on the path, the saddle between them wasn't located. They can differ in conformation or in bonding.", "The first search's path had its top at -0.53 eV from the reactants apart in r²SCAN+rVV10, and a saddle at which none of the step's bonds was clearly changing. So the search was repeated from another seed. That gave a path whose saddles and end reach -0.55 eV, and whose reaction energy, with any further reactions, is -0.33 eV. It was less sound or not clearly better, so this record gives the first. The first's reaction energy is -0.43 eV."], "states": {"about": "All of these are r²SCAN+rVV10's, unless a key names another method. An atom's number is its place in the cell, and a bonded neighbour is any atom within about 1.3 times the sum of the covalent radii, which at a saddle can be a mere contact. Energies count from the surface before the step, with any arriving gas far away. An imaginary wavenumber is from DFT's curvature along a direction that the optimiser's model gave, so its size is a lower limit. Stiff vibrations are the harmonic ones above 1300 cm⁻¹, of the atoms around the reacting bonds alone. A slab's gap and edges are those of the whole thin slab at its k-points, surface states and underside included, so they aren't the material's own. Where a molecule has no bound empty level, its LUMO is a state of its box. The dipole is the whole cell's, and is positive where its positive end is on top.", "in_order": [{"state": "the surface before the step", "is": "a minimum", "lengths_Å": {"Si81–O85": 1.6}, "bonded_neighbours_Å": {"Si81": "F112 1.57, F111 1.58, O78 1.60, O85 1.60", "O85": "Si81 1.60, Si61 1.61"}, "bader_charges_e": {"Si81": 3.39, "O85": -1.68}, "gap_eV": {"r²SCAN+rVV10": 6.63, "HSE06-D3(BJ)": 7.74}, "band_edges_from_the_vacuum_eV": {"r²SCAN+rVV10": {"highest_filled": -8.2, "lowest_empty": -1.57}, "HSE06-D3(BJ)": {"highest_filled": -9.13, "lowest_empty": -1.39}}, "dipole_e_Å": -0.15, "angles_deg": {"Si81–O85–Si61": 159}}, {"state": "the first arriving gas", "is": "a molecule of HF", "lengths_Å": {"F114–H115": 0.92}, "stiff_vibrations_per_cm": [4095], "bonded_neighbours_Å": {"F114": "H115 0.92", "H115": "F114 0.92"}, "bader_charges_e": {"F114": -0.72, "H115": 0.72}, "homo_lumo_gap_eV": {"r²SCAN+rVV10": 9.73, "HSE06-D3(BJ)": 10.74}}, {"state": "the second arriving gas", "is": "a molecule of H₂O", "lengths_Å": {"O116–H117": 0.96}, "stiff_vibrations_per_cm": [1643, 3811, 3912], "bonded_neighbours_Å": {"O116": "H117 0.96, H118 0.96", "H117": "O116 0.96"}, "bader_charges_e": {"O116": -1.14, "H117": 0.57}, "homo_lumo_gap_eV": {"r²SCAN+rVV10": 7.22, "HSE06-D3(BJ)": 7.97}}, {"state": "the adsorbed complex", "is": "a minimum off the path, the lowest that was found with the gas whole, which may lie at another site", "energy_eV": -1.32, "lengths_Å": {"O116–H115": 1.37, "F114–H115": 1.02, "O116–H117": 0.96, "F114–H103": 1.65, "H118–O100": 1.72}, "stiff_vibrations_per_cm": [1341, 1664, 2285, 3395, 3797], "bonded_neighbours_Å": {"O100": "H104 0.97, Si76 1.64", "H103": "O99 0.98", "F114": "H115 1.02", "H115": "F114 1.02", "O116": "H117 0.96, H118 0.98", "H117": "O116 0.96", "H118": "O116 0.98"}, "bader_charges_e": {"O100": -1.46, "H103": 0.67, "F114": -0.78, "H115": 0.72, "O116": -1.2, "H117": 0.61, "H118": 0.65, "sum over the atoms from the gas": 0.0}, "gap_eV": {"r²SCAN+rVV10": 6.53, "HSE06-D3(BJ)": 7.66}, "dipole_e_Å": -0.33}, {"state": "the path's start", "is": "a minimum", "energy_eV": -0.98, "lengths_Å": {"Si81–F114": 2.75, "O116–H115": 1.54, "O85–H117": 3.61, "F114–H115": 0.97, "O116–H117": 0.97, "Si81–O85": 1.59}}, {"state": "intermediate 1", "is": "a minimum", "energy_eV": -0.59, "lengths_Å": {"Si81–F114": 1.83, "O116–H115": 1.15, "O85–H117": 2.58, "F114–H115": 1.21, "O116–H117": 0.97, "Si81–O85": 1.68}, "other_bonds_since_the_reactants": "O57–Si81 formed"}, {"state": "saddle 1", "is": "a saddle", "energy_eV": -0.54, "lengths_Å": {"Si81–F114": 1.74, "O116–H115": 1.03, "O85–H117": 1.78, "F114–H115": 1.48, "O116–H117": 1.0, "Si81–O85": 1.74}, "angles_deg": {"H115–F114–Si81": 114, "O85–Si81–F114": 86, "F114–H115–O116": 153, "H117–O116–H115": 96, "O116–H117–O85": 136, "Si81–O85–H117": 104}, "imaginary_wavenumber_per_cm": 203, "stiff_vibrations_per_cm": [1307, 1582, 1753, 2672, 3016, 3226], "bonded_neighbours_Å": {"Si81": "F111 1.62, F112 1.67, F114 1.74, O78 1.68, O85 1.74, O57 2.15", "O85": "Si61 1.60, Si81 1.74", "F114": "Si81 1.74", "H115": "O116 1.03", "O116": "H117 1.00, H118 1.01, H115 1.03", "H117": "O116 1.00"}, "bader_charges_e": {"Si81": 3.4, "O85": -1.65, "F114": -0.85, "H115": 0.69, "O116": -1.22, "H117": 0.66}, "gap_eV": {"r²SCAN+rVV10": 6.26, "HSE06-D3(BJ)": 7.31}, "dipole_e_Å": -0.07, "other_bonds_since_the_reactants": "O57–Si81 formed"}, {"state": "intermediate 2", "is": "a minimum", "energy_eV": -0.76, "lengths_Å": {"Si81–F114": 1.64, "O116–H115": 0.96, "O85–H117": 1.05, "F114–H115": 2.39, "O116–H117": 1.47, "Si81–O85": 1.93}, "other_bonds_since_the_reactants": "O57–Si81 formed"}, {"state": "intermediate 3", "is": "a minimum", "energy_eV": -1.02, "lengths_Å": {"Si81–F114": 1.58, "O116–H115": 0.96, "O85–H117": 1.01, "F114–H115": 3.37, "O116–H117": 1.62, "Si81–O85": 2.24}}, {"state": "saddle 2", "is": "a saddle", "energy_eV": -0.53, "lengths_Å": {"Si81–F114": 1.57, "O116–H115": 0.96, "O85–H117": 0.99, "F114–H115": 2.79, "O116–H117": 1.72, "Si81–O85": 2.84}, "angles_deg": {"H115–F114–Si81": 155, "O85–Si81–F114": 60, "F114–H115–O116": 87, "H117–O116–H115": 110, "O116–H117–O85": 170, "Si81–O85–H117": 92}, "imaginary_wavenumber_per_cm": 42, "stiff_vibrations_per_cm": [1642, 3263, 3673, 3845], "bonded_neighbours_Å": {"Si81": "F114 1.57, F111 1.58, F112 1.59, O78 1.60", "O85": "H117 0.99, Si61 1.61", "F114": "Si81 1.57", "H115": "O116 0.96", "O116": "H115 0.96, H118 0.97", "H117": "O85 0.99"}, "bader_charges_e": {"Si81": 3.38, "O85": -1.5, "F114": -0.86, "H115": 0.59, "O116": -1.18, "H117": 0.66}, "gap_eV": {"r²SCAN+rVV10": 6.39, "HSE06-D3(BJ)": 7.46}, "dipole_e_Å": 0.02}, {"state": "the path's end", "is": "a minimum", "energy_eV": -1.08, "lengths_Å": {"Si81–F114": 1.56, "O116–H115": 0.96, "O85–H117": 0.99, "F114–H115": 4.76, "O116–H117": 1.72, "Si81–O85": 2.72}, "stiff_vibrations_per_cm": [1645, 3237, 3685, 3827], "bonded_neighbours_Å": {"Si81": "F114 1.56, F112 1.57, F111 1.59, O78 1.59", "O85": "H117 0.99, Si61 1.63", "F114": "Si81 1.56", "H115": "O116 0.96", "O116": "H115 0.96, H118 0.97", "H117": "O85 0.99"}, "bader_charges_e": {"Si81": 3.39, "O85": -1.49, "F114": -0.86, "H115": 0.59, "O116": -1.18, "H117": 0.66}, "gap_eV": {"r²SCAN+rVV10": 6.44, "HSE06-D3(BJ)": 7.46}, "dipole_e_Å": 0.13}, {"state": "the surface after the step", "is": "a minimum", "lengths_Å": {"Si81–F114": 1.56, "O85–H117": 0.96, "Si81–O85": 2.71}, "stiff_vibrations_per_cm": [3810], "bonded_neighbours_Å": {"Si81": "F114 1.56, F112 1.57, F111 1.59, O78 1.59", "O85": "H117 0.96, Si61 1.64", "F114": "Si81 1.56", "H117": "O85 0.96"}, "bader_charges_e": {"Si81": 3.39, "O85": -1.44, "F114": -0.86, "H117": 0.63}, "gap_eV": {"r²SCAN+rVV10": 6.53, "HSE06-D3(BJ)": 7.6}, "band_edges_from_the_vacuum_eV": {"r²SCAN+rVV10": {"highest_filled": -8.03, "lowest_empty": -1.5}, "HSE06-D3(BJ)": {"highest_filled": -8.95, "lowest_empty": -1.35}}, "dipole_e_Å": 0.0}, {"state": "the leaving gas", "is": "a molecule of H₂O", "lengths_Å": {"O116–H115": 0.96}, "stiff_vibrations_per_cm": [1641, 3812, 3913], "bonded_neighbours_Å": {"H115": "O116 0.96", "O116": "H115 0.96, H118 0.96"}, "bader_charges_e": {"H115": 0.57, "O116": -1.14}, "homo_lumo_gap_eV": {"r²SCAN+rVV10": 7.22, "HSE06-D3(BJ)": 7.97}}]}, "structures": {"about": "Positions in Å of the reacting groups and the atoms that hold them, with the vacuum along +z. The minima and saddles are r²SCAN+rVV10's. The slab is periodic in its plane, so two bonded atoms may be printed a cell apart.", "the path's start": "O57 5.17 11.18 11.43; Si61 7.32 14.16 11.86; O78 3.62 13.36 12.44; Si81 4.80 13.29 13.53; O85 6.21 13.54 12.85; F111 4.42 14.41 14.57; F112 4.65 11.89 14.24; F114 6.68 13.22 15.54; H115 7.23 14.01 15.44; O116 8.14 15.24 15.26; H117 7.79 16.07 14.89; H118 9.00 15.08 14.84", "saddle 1": "O57 5.57 11.43 11.63; Si61 7.29 14.11 11.81; O78 3.88 13.21 12.40; Si81 5.02 12.50 13.40; O85 6.26 13.64 12.93; F111 4.63 13.28 14.77; F112 4.11 11.13 13.67; F114 6.31 11.61 14.17; H115 7.37 12.45 14.76; O116 7.77 13.37 15.02; H117 7.18 13.91 14.43; H118 8.71 13.51 14.68", "saddle 2": "O57 5.22 11.12 11.53; Si61 7.53 14.21 11.78; O78 3.77 13.09 12.50; Si81 4.22 12.37 13.85; O85 6.56 13.70 12.96; F111 3.80 13.35 15.01; F112 3.35 11.05 14.07; F114 5.62 11.81 14.25; H115 8.31 11.99 14.98; O116 8.21 12.95 14.96; H117 7.08 13.39 13.74; H118 9.09 13.31 14.77", "the path's end": "O57 5.17 10.89 11.70; Si61 7.51 13.97 11.79; O78 3.73 13.25 12.48; Si81 4.20 13.29 14.00; O85 6.62 13.03 12.78; F111 2.93 13.44 14.95; F112 4.86 11.96 14.48; F114 5.07 14.54 14.36; H115 8.66 11.45 14.75; O116 8.31 12.35 14.77; H117 7.15 12.68 13.54; H118 9.08 12.93 14.70"}, "notes_on_the_results": {"doubts": ["At saddle 2 none of the step's own bonds is clearly forming or breaking: each is either well beyond a bond's length or little changed by the unstable mode, in which F111 moves most. So it's either a very loose saddle or that of another motion on the way, such as a group's turning. Values that rest on it are this path's, and a better path may lie lower."]}, "run_times": ["r²SCAN+rVV10 relaxation, with the learned potential PET-MAD choosing the steps, 24 runs (111 to 118 atoms): 30 to 201 s each on 16 vCPUs (AMD EPYC, Intel Xeon).", "r²SCAN+rVV10 single point, with a search for lower electronic states, 40 runs (111 to 118 atoms): 39 to 149 s each on 16 vCPUs (AMD EPYC, Intel Xeon).", "search for the lowest product with the learned potential PET-MAD and D3(BJ), 3 runs (113 to 118 atoms): 576 to 879 s each on 16 vCPUs (AMD EPYC).", "r²SCAN+rVV10 relaxation of a molecule in the DFT code, with the learned potential PET-MAD choosing the steps, 4 runs (2 to 3 atoms): 11 to 20 s each on 8 vCPUs (AMD EPYC).", "r²SCAN+rVV10 single point of a molecule in the DFT code, with a search for lower electronic states, 4 runs (2 to 3 atoms): 12 to 20 s each on 8 vCPUs (AMD EPYC).", "relaxations with the learned potential PET-MAD and D3(BJ) (113 atoms): 721 s on 8 vCPUs (AMD EPYC).", "search for the step's paths with the learned potential PET-MAD and D3(BJ), 2 runs (118 atoms): 7,724 to 13,963 s each on 16 vCPUs (AMD EPYC).", "starts for a second search with the learned potential PET-MAD and D3(BJ), 2 runs (118 atoms): 352 to 477 s each on 8 vCPUs (AMD EPYC).", "searches for saddles and their ends with a learned potential, and not DFT, 2 runs (118 atoms): 111 to 140 s each on one shared H100.", "single points on a second search's paths with the learned potential PET-MAD and D3(BJ), 2 runs (118 atoms): 250 to 463 s each on 4 vCPUs (AMD EPYC).", "r²SCAN+rVV10 search for saddles and their ends in the DFT code, with the learned potential PET-MAD choosing the steps, 2 runs (118 atoms): 1,317 to 3,998 s each on 16 vCPUs (AMD EPYC, Intel Xeon).", "first guesses at the step's saddles with the learned potential PET-MAD and D3(BJ) (115 atoms): 394 s on 16 vCPUs (Intel Xeon).", "relaxations with a learned potential, and not DFT (115 atoms): 65 s on one shared H100.", "checks of the proposed structures with the learned potential PET-MAD and D3(BJ) (115 atoms): 40 s on 8 vCPUs (AMD EPYC).", "rev-vdW-DF2 single point, with a search for lower electronic states, 2 runs (113 to 115 atoms): 33 to 50 s each on 16 vCPUs (AMD EPYC, Intel Xeon).", "RPBE single point, with a search for lower electronic states, 2 runs (113 to 115 atoms): 29 to 35 s each on 16 vCPUs (AMD EPYC, Intel Xeon).", "HSE06-D3(BJ) single point, with a search for lower electronic states (115 atoms): 407 s on 16 vCPUs (AMD EPYC).", "ωB97M-V single point, with a search for lower electronic states (115 atoms): 432 s on 16 vCPUs (AMD EPYC).", "rev-vdW-DF2 single point of a molecule in the DFT code, with a search for lower electronic states, 4 runs (2 to 3 atoms): 9 to 18 s each on 8 vCPUs (AMD EPYC).", "RPBE single point of a molecule in the DFT code, with a search for lower electronic states, 4 runs (2 to 3 atoms): 6 to 10 s each on 8 vCPUs (AMD EPYC).", "HSE06-D3(BJ) single point of a molecule in the DFT code, with a search for lower electronic states, 4 runs (2 to 3 atoms): 12 to 19 s each on 8 vCPUs (AMD EPYC).", "ωB97M-V single point of a molecule in the DFT code, with a search for lower electronic states, 4 runs (2 to 3 atoms): 30 to 52 s each on 8 vCPUs (AMD EPYC).", "HSE06-D3(BJ) single point, with a search for lower electronic states (113 atoms): 13 s on one H200.", "ωB97M-V single point, with a search for lower electronic states (113 atoms): 27 s on one H200.", "rev-vdW-DF2 single points on 5 structures in the DFT code, with a search for lower electronic states (118 atoms): 150 s on 16 vCPUs (AMD EPYC).", "RPBE single points on 5 structures in the DFT code, with a search for lower electronic states (118 atoms): 101 s on 16 vCPUs (AMD EPYC).", "HSE06-D3(BJ) single points on 5 structures in the DFT code, with a search for lower electronic states (118 atoms): 84 s on one H100.", "ωB97M-V single points on 5 structures in the DFT code, with a search for lower electronic states (118 atoms): 145 s on one H100.", "r²SCAN+rVV10 force constants by finite differences in the DFT code, 11 runs (113 to 118 atoms): 221 to 1,032 s each on 16 vCPUs (AMD EPYC, Intel Xeon).", "r²SCAN+rVV10 force constants by finite differences in the DFT code, 4 runs (2 to 3 atoms): 25 to 63 s each on 8 vCPUs (AMD EPYC).", "rev-vdW-DF2 single points on 6 structures in the DFT code, with a search for lower electronic states (118 atoms): 329 s on 16 vCPUs (AMD EPYC).", "RPBE single points on 6 structures in the DFT code, with a search for lower electronic states (118 atoms): 164 s on 16 vCPUs (AMD EPYC).", "HSE06-D3(BJ) single points on 6 structures in the DFT code, with a search for lower electronic states (118 atoms): 105 s on one H200.", "ωB97M-V single points on 6 structures in the DFT code, with a search for lower electronic states (118 atoms): 135 s on one H200.", "search for adsorbed complexes with the learned potential PET-MAD and D3(BJ), 2 runs (118 atoms): 800 to 1,024 s each on 16 vCPUs (Intel Xeon).", "single points of a molecule or a capped cluster in HSE06-D3(BJ), ωB97M-V, r²SCAN+rVV10, in a triple-zeta basis, in the DFT code, 11 runs (2 to 21 atoms): 3 to 18 s each on 8 vCPUs (AMD EPYC, AMD EPYC 9755).", "CCSD(T) of a molecule or a capped cluster in a triple-zeta basis, with MP2 in a quadruple-zeta one, in the DFT code, 4 runs (10 to 18 atoms): 26 to 45 s each on 16 vCPUs (AMD EPYC, AMD EPYC 9755, Intel Xeon 6975P-C).", "CCSD(T) of a molecule or a capped cluster in a triple-zeta basis, with MP2 in a quadruple-zeta one, in the DFT code, 3 runs (2 to 3 atoms): 4 to 5 s each on 8 vCPUs (AMD EPYC).", "CCSD(T) of a molecule or a capped cluster in a triple-zeta basis, with MP2 in a quadruple-zeta one, in the DFT code, 4 runs (21 atoms): 36 to 52 s each on 32 vCPUs (AMD EPYC)."]}